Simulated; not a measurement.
{"formula": "Ba2HoSbO6", "space_group": "Fm-3m", "property": "band gap under pressure", "method": {"name": "r²SCAN, from cells of slightly less and more volume with the shape and atoms relaxed, at 0 K", "program": "our DFT code", "known_error": "In our tests of r²SCAN on nine mostly stiff crystals without moments, the gap's dE/d ln V was on average 1.0 eV from the measured one and its dE/dP 7 meV per GPa, though a soft crystal's error per GPa can be many times that; none of those tests used our PAW files with 4f in the core."}, "notes": ["With 4f held in the core, the band edges are those of the other electrons, and the real crystal may have a 4f level between them.", "The slopes leave out spin–orbit coupling, which can change them.", "The remaining notes are on the crystal's structure and ground state.", "Ho is calculated as trivalent, with its 4f electrons held in the core, so their moment and levels are left out. Its PAW file is pslibrary's, regenerated with an added f projector that was set by agreement with VASP.", "The gap in r²SCAN is usually too narrow, but the 4f levels that are left out, above all Pr's and Tb's, can really lie inside a wide gap, and make the real one narrower still.", "The ground state's values with spin–orbit coupling are our DFT code's without it, plus the changes that VASP finds in r²SCAN, since our DFT code can't add it with our PAW files that hold 4f electrons in the core."], "values": {"gap_slope_with_pressure_meV_per_GPa": 80.1, "gap_slope_with_log_volume_eV": -11.8, "least_direct_gap_slope_with_log_volume_eV": -11.8, "hydrostatic_bulk_modulus_GPa": 148}, "structure": {"cell": {"a": 8.412}, "sites": [["Ba", "8c", 0.25, 0.25, 0.25], ["Ho", "4a", 0, 0, 0], ["Sb", "4b", 0.5, 0.5, 0.5], ["O", "24e", 0.2632, 0, 0]], "relaxed_in": "r²SCAN", "starting_structure": "a calculated one from the Materials Project"}, "ground_state": {"method": "r²SCAN", "program": "our DFT code", "energy_above_hull_meV_per_atom": 0, "band_gap_eV": 4.63, "band_gap_with_spin_orbit_eV": 4.63, "magnetic_order_without_4f_moments": "none"}, "notes_on_the_results": {"notes": ["With 2% less and more volume (steps of 0.02 in ln V), and the shape and atoms relaxed, the pressure changes by +3.10 and −2.82 GPa, which is a bulk modulus of 148 GPa.", "The r²SCAN gap changes by +241 meV when squeezed and by −233 meV when stretched, so dE/d ln V is −11.85 eV and dE/dP is 80.1 meV per GPa.", "The gap stays direct, so the least direct gap has nearly the same slope."]}, "run_times": {"this_property": ["Our DFT code, r²SCAN relaxation in a fixed cell, 3 runs (10 atoms, 7×7×7 k-mesh): from 10 s (1 step) to 16 s (3 steps) on 4 vCPUs (AMD EPYC), summing to 41 s.", "Our DFT code, r²SCAN single point with band energies, 3 runs (10 atoms, 4×4×4 k-mesh, bands at 22 k-points): 8 to 9 s each on 4 vCPUs (AMD EPYC), summing to 25 s.", "Together these used 4.4 vCPU-minutes."]}}